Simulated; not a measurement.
{"formula": "ScPdAs", "space_group": "P2_1/m", "property": "orbital make-up of the electronic states", "method": {"name": "r²SCAN, with Löwdin's projections of the states", "program": "our DFT code", "known_error": "In our tests on 61 crystals, our DFT code and VASP agreed within 0.05 eV on a centre and 1 point on a share nine times in ten, but another choice of orbitals often changes a share by 10 to 60% of itself, and typically moves a centre by 0.1 eV, or by 0.3 for an early metal's d and 0.7 for a metal's p."}, "notes": ["Our DFT code projects the states on free atoms' orbitals, made orthogonal by Löwdin's method, and our own script averages over energy, so counts and shares are approximate.", "A shell's centre is the mean energy of the middle 80% of its filled states, over all its element's atoms, and its marks are the means around their 10% and 90% points. Its count includes its share of the bonds, so a formally empty shell has one too.", "Energies are from the Fermi level, and states are counted down to −12 eV, or −17 for Sc 3d, As 4s and As 4p. A shell may have gaps between its marks, so its centre is a mean and needn't be a level. Weight in a distant band can pull a mark far out, and the centre too.", "Densities of states are of both spins, and are converged to about 5%, except beside narrow peaks and in dips. Those at the Fermi level are averaged over about 0.1 eV, so beside a steep edge they take in its tail.", "The rest of the states lies in shells that aren't named, such as most elements' outer s, or in no orbital, as between the atoms. Most metals' empty p shells aren't projected on, so their neighbours' counts and shares take in part of that weight.", "The d shell of Sc is wide enough to take in part of the neighbours' states, so its weight in the filled states and at the Fermi level can be too high."], "values": {"filled_shells": {"Sc 3d": {"electrons_per_atom": 1.9, "centre_eV": -2.76, "lower_mark_eV": -7.4, "upper_mark_eV": -0.7}, "Pd 4d": {"electrons_per_atom": 9.2, "centre_eV": -3.68, "lower_mark_eV": -5.5, "upper_mark_eV": -1.8}, "As 4s": {"electrons_per_atom": 1.6, "centre_eV": -12.2, "lower_mark_eV": -12.7, "upper_mark_eV": -8.2}, "As 4p": {"electrons_per_atom": 3.9, "centre_eV": -4.16, "lower_mark_eV": -6.2, "upper_mark_eV": -1.3}}, "states_at_the_fermi_level_per_eV_per_atom": 0.12, "mean_states_per_eV_per_atom_in_ranges_from_the_fermi_level": {"−1.5 to 0 eV": 0.41, "−0.3 to 0 eV": 0.2, "0 to 0.3 eV": 0.11, "0 to 1.5 eV": 0.6}, "shares_at_the_fermi_level_percent": {"Sc 3d": 56, "Pd 4d": 21, "As 4p": 16, "As 4s": 1, "the rest": 6}, "states_at_the_fermi_level_per_eV_per_atom_of_its_element": {"Sc 3d": 0.2, "Pd 4d": 0.076, "As 4s": 0.003, "As 4p": 0.06}}, "structure": {"cell": {"a": 6.748, "b": 3.917, "c": 11.634, "beta": 90.33}, "sites": [["Sc", "2e", 0.0405, 0.25, 0.1224], ["Sc", "2e", 0.1689, 0.25, 0.4196], ["Sc", "2e", 0.5453, 0.25, 0.2094], ["Pd", "2e", 0.1177, 0.25, 0.7101], ["Pd", "2e", 0.4977, 0.25, 0.5911], ["Pd", "2e", 0.6382, 0.25, 0.9565], ["As", "2e", 0.2399, 0.25, 0.9169], ["As", "2e", 0.7502, 0.25, 0.7501], ["As", "2e", 0.763, 0.25, 0.4176]], "relaxed_in": "r²SCAN", "starting_structure": "a calculated one from the Alexandria database"}, "ground_state": {"method": "r²SCAN", "program": "our DFT code", "energy_above_hull_meV_per_atom": 0, "magnetic_order": "none"}, "notes_on_the_results": {"notes": ["Within 1.5 eV of the Fermi level the density of states, per eV and atom and averaged over about 0.1 eV, is highest (1.00) at +1.30 eV. Within 1.5 eV of the Fermi level it is lowest (0.092) at +0.10 eV."]}, "run_times": {"this_property": ["Our DFT code, r²SCAN single point with density of states (18 atoms, 162 k-points, 1,020-point k-mesh for the density of states): 2.2 min on 16 vCPUs (Intel Xeon)."]}}